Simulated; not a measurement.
{"formula": "RuP3", "space_group": "P-1", "property": "infrared spectrum", "method": {"name": "r²SCAN, from the harmonic vibrations at Γ and the Born charges", "program": "dft", "known_error": "In our tests of r²SCAN on 200 measured infrared and Raman lines of 41 crystals, half of the frequencies were within 1.6% and nine in ten within 7%, soft ones worst, but no intensity was compared with a measurement."}, "notes": ["By symmetry, the optical modes are 24Ag, seen in Raman spectra alone; and 21Au, seen in infrared spectra alone.", "Only a few kinds of bond are examined in naming a mode's motion, so it may also stretch others.", "The lines are at their harmonic, transverse frequencies. Stability away from Γ wasn't calculated. Intensities are areas, averaged over directions and for a mole of the formula as it's written. A relative one has the largest as 100, and is null where symmetry forbids the line. Only the main shares of the kinetic energy are given.", "The remaining notes are on the crystal's structure and ground state.", "The gap in r²SCAN is typically 20 to 30% too narrow, by our tests."], "values": {"infrared_active_lines": 21, "strongest_line_cm-1": 311, "its_intensity_km_per_mol": 411, "total_intensity_km_per_mol": 1812, "highest_polar_longitudinal_frequency_cm-1": 508, "lines": [{"frequency_cm-1": 157, "symmetry": "Ag", "relative_intensity": null, "raman_active": true, "kinetic_energy": "Ru 64%, P 36%"}, {"frequency_cm-1": 160, "symmetry": "Au", "relative_intensity": 0, "raman_active": false, "kinetic_energy": "Ru 63%, P 37%"}, {"frequency_cm-1": 179, "symmetry": "Ag", "relative_intensity": null, "raman_active": true, "kinetic_energy": "Ru 55%, P 45%"}, {"frequency_cm-1": 179, "symmetry": "Au", "relative_intensity": 0, "raman_active": false, "kinetic_energy": "Ru 74%, P 26%"}, {"frequency_cm-1": 202, "symmetry": "Ag", "relative_intensity": null, "raman_active": true, "kinetic_energy": "Ru 71%, P 29%"}, {"frequency_cm-1": 210, "symmetry": "Au", "relative_intensity": 2, "raman_active": false, "kinetic_energy": "Ru 80%, P 20%"}, {"frequency_cm-1": 223, "symmetry": "Ag", "relative_intensity": null, "raman_active": true, "kinetic_energy": "P 73%, Ru 27%"}, {"frequency_cm-1": 227, "symmetry": "Ag", "relative_intensity": null, "raman_active": true, "kinetic_energy": "Ru 71%, P 29%"}, {"frequency_cm-1": 239, "symmetry": "Au", "relative_intensity": 9, "raman_active": false, "kinetic_energy": "P 84%, Ru 16%"}, {"frequency_cm-1": 247, "symmetry": "Ag", "relative_intensity": null, "raman_active": true, "kinetic_energy": "Ru 61%, P 39%"}, {"frequency_cm-1": 248, "symmetry": "Au", "relative_intensity": 5, "raman_active": false, "kinetic_energy": "P 82%, Ru 18%"}, {"frequency_cm-1": 249, "symmetry": "Au", "relative_intensity": 25, "raman_active": false, "kinetic_energy": "P 78%, Ru 22%"}, {"frequency_cm-1": 252, "symmetry": "Ag", "relative_intensity": null, "raman_active": true, "kinetic_energy": "Ru 58%, P 42%"}, {"frequency_cm-1": 267, "symmetry": "Au", "relative_intensity": 21, "raman_active": false, "kinetic_energy": "P 82%, Ru 18%"}, {"frequency_cm-1": 275, "symmetry": "Ag", "relative_intensity": null, "raman_active": true, "kinetic_energy": "Ru 65%, P 35%"}, {"frequency_cm-1": 281, "symmetry": "Au", "relative_intensity": 33, "raman_active": false, "kinetic_energy": "P 75%, Ru 25%"}, {"frequency_cm-1": 288, "symmetry": "Au", "relative_intensity": 38, "raman_active": false, "kinetic_energy": "P 73%, Ru 27%"}, {"frequency_cm-1": 289, "symmetry": "Ag", "relative_intensity": null, "raman_active": true, "kinetic_energy": "P 70%, Ru 30%"}, {"frequency_cm-1": 296, "symmetry": "Ag", "relative_intensity": null, "raman_active": true, "kinetic_energy": "P 91%", "motion": "stretches Ru–P"}, {"frequency_cm-1": 311, "symmetry": "Au", "relative_intensity": 100, "raman_active": false, "kinetic_energy": "P 73%, Ru 27%", "motion": "stretches Ru–P"}, {"frequency_cm-1": 311, "symmetry": "Ag", "relative_intensity": null, "raman_active": true, "kinetic_energy": "P 74%, Ru 26%", "motion": "stretches Ru–P"}, {"frequency_cm-1": 320, "symmetry": "Ag", "relative_intensity": null, "raman_active": true, "kinetic_energy": "P 90%", "motion": "stretches Ru–P"}, {"frequency_cm-1": 322, "symmetry": "Ag", "relative_intensity": null, "raman_active": true, "kinetic_energy": "P 80%, Ru 20%", "motion": "stretches Ru–P"}, {"frequency_cm-1": 322, "symmetry": "Au", "relative_intensity": 49, "raman_active": false, "kinetic_energy": "P 81%, Ru 19%", "motion": "stretches Ru–P"}, {"frequency_cm-1": 327, "symmetry": "Au", "relative_intensity": 37, "raman_active": false, "kinetic_energy": "P 83%, Ru 17%", "motion": "stretches Ru–P"}, {"frequency_cm-1": 354, "symmetry": "Ag", "relative_intensity": null, "raman_active": true, "kinetic_energy": "P 90%", "motion": "stretches Ru–P"}, {"frequency_cm-1": 363, "symmetry": "Au", "relative_intensity": 10, "raman_active": false, "kinetic_energy": "P 93%", "motion": "stretches Ru–P"}, {"frequency_cm-1": 373, "symmetry": "Ag", "relative_intensity": null, "raman_active": true, "kinetic_energy": "P 88%", "motion": "stretches Ru–P"}, {"frequency_cm-1": 379, "symmetry": "Au", "relative_intensity": 43, "raman_active": false, "kinetic_energy": "P 86%", "motion": "stretches Ru–P"}, {"frequency_cm-1": 383, "symmetry": "Ag", "relative_intensity": null, "raman_active": true, "kinetic_energy": "P 96%", "motion": "stretches Ru–P"}, {"frequency_cm-1": 402, "symmetry": "Au", "relative_intensity": 6, "raman_active": false, "kinetic_energy": "P 98%", "motion": "stretches Ru–P"}, {"frequency_cm-1": 426, "symmetry": "Au", "relative_intensity": 25, "raman_active": false, "kinetic_energy": "P 91%", "motion": "stretches Ru–P"}, {"frequency_cm-1": 432, "symmetry": "Ag", "relative_intensity": null, "raman_active": true, "kinetic_energy": "P 98%", "motion": "stretches P–P and Ru–P"}, {"frequency_cm-1": 446, "symmetry": "Ag", "relative_intensity": null, "raman_active": true, "kinetic_energy": "P 99%", "motion": "stretches P–P and Ru–P"}, {"frequency_cm-1": 453, "symmetry": "Au", "relative_intensity": 5, "raman_active": false, "kinetic_energy": "P 98%", "motion": "stretches P–P"}, {"frequency_cm-1": 455, "symmetry": "Ag", "relative_intensity": null, "raman_active": true, "kinetic_energy": "P 98%", "motion": "stretches P–P"}, {"frequency_cm-1": 460, "symmetry": "Au", "relative_intensity": 13, "raman_active": false, "kinetic_energy": "P 99%", "motion": "stretches P–P"}, {"frequency_cm-1": 467, "symmetry": "Ag", "relative_intensity": null, "raman_active": true, "kinetic_energy": "P 100%", "motion": "stretches P–P"}, {"frequency_cm-1": 467, "symmetry": "Au", "relative_intensity": 13, "raman_active": false, "kinetic_energy": "P 99%", "motion": "stretches P–P"}, {"frequency_cm-1": 475, "symmetry": "Ag", "relative_intensity": null, "raman_active": true, "kinetic_energy": "P 98%", "motion": "stretches P–P"}, {"frequency_cm-1": 484, "symmetry": "Ag", "relative_intensity": null, "raman_active": true, "kinetic_energy": "P 100%", "motion": "stretches P–P"}, {"frequency_cm-1": 494, "symmetry": "Au", "relative_intensity": 3, "raman_active": false, "kinetic_energy": "P 99%", "motion": "stretches P–P"}, {"frequency_cm-1": 508, "symmetry": "Au", "relative_intensity": 2, "raman_active": false, "kinetic_energy": "P 100%", "motion": "stretches P–P"}, {"frequency_cm-1": 520, "symmetry": "Ag", "relative_intensity": null, "raman_active": true, "kinetic_energy": "P 99%", "motion": "stretches P–P"}, {"frequency_cm-1": 525, "symmetry": "Ag", "relative_intensity": null, "raman_active": true, "kinetic_energy": "P 99%", "motion": "stretches P–P and Ru–P"}]}, "structure": {"cell": {"a": 5.895, "b": 5.953, "c": 8.118, "alpha": 68.66, "beta": 70.26, "gamma": 72.78}, "sites": [["Ru", "2i", 0.2232, 0.3664, 0.0437], ["Ru", "2i", 0.2726, 0.0699, 0.6278], ["P", "2i", 0.1604, 0.7815, 0.3424], ["P", "2i", 0.1774, 0.6619, 0.7658], ["P", "2i", 0.1825, 0.0519, 0.9409], ["P", "2i", 0.3068, 0.4713, 0.5521], ["P", "2i", 0.3297, 0.0814, 0.3195], ["P", "2i", 0.3476, 0.6832, 0.0855]], "relaxed_in": "r²SCAN", "starting_structure": "a calculated one from the Materials Project"}, "ground_state": {"method": "r²SCAN", "program": "dft", "energy_above_hull_meV_per_atom": 0, "magnetic_order": "none"}, "notes_on_the_results": {"notes": ["The Born charges, as means over directions and each element's atoms, are −5.14 for Ru and 1.71 for P. A line's dipole needn't follow from the mean Born charges, since their principal values run from −6.19 to −3.97 for Ru and from 0.38 to 3.18 for P."]}, "run_times": {"this_property": ["r²SCAN DFPT Γ-point phonons, permittivity and Born charges with their ground state (16 atoms, 112 k-points, further k-points of its own for the field's response): 2.4 min on 16 vCPUs (AMD EPYC)."]}}